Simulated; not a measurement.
{"material": "YZn₁₂ on SiGe(110)", "family": "metallic compounds on silicon and germanium", "design": {"semiconductor": "SiGe", "face": "(110)", "contact": "YZn12"}, "name": "YZn₁₂ on SiGe(110)", "semiconductor": "SiGe", "semiconductor_face": "(110)", "contact": "YZn12", "contact_structure": "relaxed from COD 1527707", "contact_space_group": "I4/mmm", "spin": "none, so any magnetic order is left out", "terminating_element": null, "segregated_element": null, "method": "Periodic cells of alternating semiconductor and contact, each with two interfaces and its own orientation of the contact, which takes the strain. The learned potential PET-MAD chose each cell's endings and arrangement. Our DFT code then relaxed all but the semiconductor's middle in r²SCAN (PAW, 480 eV). A barrier joins r²SCAN's Fermi level to the bulk's HSE06 band edges through the electrostatic potential in that middle, with spin–orbit coupling in the valence edge. It and the interface energy are means of the cell's two interfaces. The interface energy is against the bulk semiconductor and the strained contact, whose strain energy is the learned potential's, at the chemical potentials given, which are in the middle of any range that is left free, and against the pure element for any added atoms. That with no reservoir has each cell at the potentials that favour it least, of those that the two crystals allow. A relaxation has settled once its forces are under 0.12 eV/Å and the next step promises under 0.03 eV, or once they are under 0.35 eV/Å and two steps have gained under 0.03 eV.", "check_against_measurements": {"summary": "This method failed its comparison with measurements on such contacts. Against published barriers of 12 compound contacts on Si and Ge, half of them sputtered nitrides and most with one reading, it was 0.30 eV off (root mean square). The difference between two contacts was 0.36 eV off, which is worse than the 0.26 eV of predicting none, and had the right sign in only 7 of 18 pairs that differ by 0.2 eV or more. Three of the nitrides, including the worst miss, had an amorphous layer at the interface, which the calculation lacks, but it fails without them too. SiGe and interface energies are unchecked. So these values are this method's, and aren't known to be a real contact's.", "properties": {}}, "notes": ["with one cell, the barrier is that of the arrangement found, and another search could give a different one", "every interface is clean and at 0 K; the search lets the outer 3 to 4 Å of each crystal mix, which for a reactive metal can take up most or all of the contact, as that may be only 11 Å thick", "the search is short and can miss the lowest arrangement, and the barriers have no image lowering or band bending", "the k-mesh is shifted to leave out the zone's centre, so states at a band's very edge aren't sampled; a negative barrier means that the Fermi level lies in the band, and its size is rough", "VASP supplied the band edges' small steps from the k-mesh to the true extrema, and the spin–orbit shift", "SiGe is an ordered crystal, which stands for the alloy with equal parts"], "electron_barrier_eV": 0.67, "hole_barrier_eV": 0.36, "hse06_band_gap_eV": 1.03, "interface_energy_J_per_m2": 0.84, "interface_energy_with_no_reservoir_J_per_m2": 1.03, "values_are": "means over the cells", "cells_without_a_result": 0, "barrier_standard_error_eV": 0.14, "barrier_standard_error_is": "from the 0.14 eV by which such a contact's cells usually scatter", "chemical_potentials_against_the_elements_eV": {"Si": 0.01, "Ge": 0.01, "Y": -1.5, "Zn": -0.11}, "cells": [{"contact_face": "(101)", "contact_strains_percent": [1.6, -3.5], "area_angstrom2": 87.0, "formula": "Ge52Si52Y8Zn80", "electron_barrier_eV": 0.67, "hole_barrier_eV": 0.36, "interface_energy_J_per_m2": 0.84, "k_mesh": [4, 2, 1], "largest_force_eV_per_angstrom": 0.116, "relaxation_settled": true, "thickest_mixed_layer_angstrom": 0.0, "contact_atoms": 88, "contact_atoms_over_3.6_angstrom_from_the_semiconductors": 64, "structure_from_the_learned_potential": {"lattice_angstrom": [[3.921, 5.545, 0.0], [-11.762, 5.545, 0.0], [5.657, -1.584, 41.093]], "species": ["Zn", "Zn", "Zn", "Zn", "Zn", "Zn", "Zn", "Zn", "Zn", "Zn", "Zn", "Zn", "Zn", "Zn", "Zn", "Zn", "Zn", "Zn", "Zn", "Y", "Zn", "Zn", "Y", "Zn", "Zn", "Zn", "Si", "Si", "Si", "Ge", "Ge", "Si", "Ge", "Ge", "Ge", "Ge", "Ge", "Si", "Si", "Si", "Ge", "Si", "Si", "Si", "Si", "Si", "Ge", "Ge", "Ge", "Ge", "Si", "Si", "Si", "Si", "Ge", "Ge", "Ge", "Ge", "Si", "Si", "Si", "Si", "Ge", "Ge", "Ge", "Ge", "Si", "Si", "Si", "Si", "Ge", "Ge", "Ge", "Ge", "Si", "Si", "Si", "Si", "Ge", "Ge", "Ge", "Ge", "Si", "Si", "Si", "Si", "Ge", "Ge", "Ge", "Ge", "Si", "Si", "Si", "Si", "Ge", "Ge", "Ge", "Ge", "Si", "Si", "Si", "Si", "Ge", "Ge", "Ge", "Ge", "Ge", "Si", "Ge", "Ge", "Si", "Ge", "Si", "Si", "Si", "Ge", "Ge", "Si", "Ge", "Ge", "Si", "Si", "Si", "Ge", "Si", "Ge", "Ge", "Si", "Si", "Ge", "Zn", "Zn", "Zn", "Zn", "Y", "Zn", "Y", "Zn", "Zn", "Zn", "Zn", "Zn", "Zn", "Zn", "Zn", "Zn", "Zn", "Zn", "Zn", "Zn", "Zn", "Zn", "Zn", "Zn", "Zn", "Zn", "Zn", "Zn", "Zn", "Zn", "Y", "Y", "Zn", "Zn", "Zn", "Zn", "Zn", "Zn", "Zn", "Zn", "Zn", "Zn", "Zn", "Zn", "Zn", "Zn", "Zn", "Zn", "Zn", "Zn", "Zn", "Zn", "Zn", "Zn", "Zn", "Zn", "Y", "Y", "Zn", "Zn", "Zn", "Zn"], "cartesian_positions_angstrom": [[0.368, 2.726, -17.096], [-5.568, 5.437, -17.068], [-1.211, 6.739, -16.834], [-7.029, 9.512, -16.787], [-5.199, 7.817, -16.167], [-0.858, 0.536, -16.061], [0.735, 5.11, -16.024], [-10.037, 6.4, -16.082], [-7.572, 6.666, -16.021], [-1.627, 4.044, -16.004], [-6.742, 3.28, -16.055], [-4.154, 3.572, -15.955], [-3.406, 6.112, -15.732], [-9.156, 8.836, -15.591], [-8.741, 4.486, -15.02], [-2.81, 1.891, -14.548], [-6.762, 8.159, -14.165], [-1.478, 7.617, -14.19], [-7.166, 10.663, -14.143], [0.114, 2.56, -13.992], [-0.387, 5.5, -13.744], [-2.76, 4.67, -13.819], [-5.835, 5.3, -13.824], [-3.984, 7.793, -13.755], [2.15, 5.187, -13.696], [-8.853, 6.589, -13.532], [-2.021, 2.587, -11.955], [-5.778, 8.292, -11.884], [-2.08, 8.373, -11.912], [-7.918, 4.443, -11.85], [-7.814, 9.746, -11.841], [-9.679, 8.192, -11.804], [-3.919, 4.12, -11.738], [0.006, 4.112, -11.675], [-1.951, 1.344, -9.873], [-1.987, 6.964, -9.905], [-5.851, 6.942, -9.853], [-7.804, 11.095, -9.831], [-0.02, 5.55, -9.797], [-3.91, 5.535, -9.816], [-9.782, 6.951, -9.754], [-7.833, 5.587, -9.754], [-1.966, 2.745, -7.891], [-5.863, 8.324, -7.873], [-1.95, 8.314, -7.887], [-9.805, 8.348, -7.826], [-7.827, 9.711, -7.861], [-0.024, 4.161, -7.832], [-3.906, 4.158, -7.85], [-7.82, 4.162, -7.833], [-7.835, 5.55, -5.876], [-3.918, 5.542, -5.885], [0.007, 0.002, -5.89], [-0.007, 5.55, -5.877], [-5.873, 6.937, -5.898], [-1.96, 6.937, -5.901], [-9.797, 6.938, -5.88], [-1.958, 1.385, -5.898], [-5.881, 8.317, -3.921], [-5.881, 2.772, -3.921], [1.96, 2.772, -3.921], [-1.96, 2.772, -3.921], [-7.841, 4.158, -3.921], [-3.921, 4.158, -3.921], [-7.841, 9.703, -3.921], [0.0, 4.158, -3.921], [-7.841, 5.545, -1.96], [-3.921, 5.545, -1.96], [0.0, 0.0, -1.96], [0.0, 5.545, -1.96], [-5.881, 6.931, -1.96], [-1.96, 6.931, -1.96], [-9.802, 6.931, -1.96], [-1.96, 1.386, -1.96], [-5.881, 8.317, 0.0], [-5.881, 2.772, 0.0], [1.96, 2.772, 0.0], [-1.96, 2.772, 0.0], [-7.841, 4.158, 0.0], [-3.921, 4.158, 0.0], [-7.841, 9.703, 0.0], [0.0, 4.158, 0.0], [-7.841, 5.545, 1.96], [-3.921, 5.545, 1.96], [0.0, 0.0, 1.96], [0.0, 5.545, 1.96], [-5.881, 6.931, 1.96], [-1.96, 6.931, 1.96], [-9.802, 6.931, 1.96], [-1.96, 1.386, 1.96], [-5.881, 8.317, 3.921], [-5.881, 2.772, 3.921], [1.96, 2.772, 3.921], [-1.96, 2.772, 3.921], [-7.841, 4.158, 3.921], [-3.921, 4.158, 3.921], [-7.841, 9.703, 3.921], [0.0, 4.158, 3.921], [-7.845, 5.537, 5.896], [-3.925, 5.537, 5.895], [-0.005, 0.003, 5.894], [-0.005, 5.539, 5.879], [-5.885, 6.926, 5.876], [-1.967, 6.928, 5.879], [-9.796, 6.928, 5.884], [-1.967, 1.388, 5.896], [0.01, 4.127, 7.82], [-5.906, 8.309, 7.836], [-7.862, 4.148, 7.87], [-3.935, 4.158, 7.87], [-1.978, 8.319, 7.836], [-7.839, 9.73, 7.88], [-9.775, 8.309, 7.85], [-1.973, 2.769, 7.875], [-0.012, 5.538, 9.741], [-1.964, 6.903, 9.758], [-5.908, 6.935, 9.799], [-3.948, 5.549, 9.842], [-1.984, 1.394, 9.855], [-9.793, 6.924, 9.825], [-7.83, 5.494, 9.884], [3.905, 5.575, 9.867], [-5.943, 8.311, 11.759], [-0.116, 4.309, 11.779], [-9.819, 8.353, 11.751], [-7.742, 4.038, 11.836], [-3.974, 4.181, 11.836], [-1.958, 2.729, 11.905], [-1.84, 8.038, 11.875], [-7.782, 9.886, 11.926], [-6.928, 6.908, 13.416], [-0.949, 6.095, 13.484], [-0.122, 1.783, 13.645], [-5.701, 4.681, 13.863], [-3.93, 7.303, 13.862], [-9.372, 7.089, 13.796], [1.856, 4.53, 13.97], [-8.345, 4.895, 14.167], [-2.574, 1.952, 14.169], [-2.963, 4.442, 14.183], [-6.987, 10.663, 14.668], [-4.93, 2.565, 15.121], [-0.597, 3.747, 15.579], [-6.308, 6.541, 15.826], [-8.073, 8.497, 15.825], [-5.59, 9.033, 15.991], [0.296, 6.187, 16.085], [1.305, 1.965, 16.035], [-6.93, 3.817, 16.092], [-2.165, 5.93, 16.048], [-1.043, 0.989, 16.067], [-4.522, 4.79, 16.224], [-2.706, 3.086, 16.82], [-8.524, 5.885, 16.865], [-4.144, 7.184, 17.096], [1.67, 4.329, 17.08], [-0.161, 2.51, 18.165], [-6.003, 5.312, 18.32], [1.569, 6.52, 18.337], [-4.337, 9.32, 18.342], [-1.35, 7.922, 18.36], [-7.247, 10.69, 18.265], [-3.246, 5.204, 18.345], [-9.161, 7.941, 18.279], [-0.63, 4.968, 18.342], [-6.526, 7.778, 18.31], [-2.445, 3.181, 19.61], [-8.355, 5.959, 19.646], [-3.936, 7.22, 19.927], [1.959, 4.427, 19.896], [-4.446, 4.581, 20.522], [-10.318, 7.364, 20.505], [-6.962, 4.121, 20.579], [-1.039, 1.36, 20.53], [-2.038, 5.508, 20.566], [-7.937, 8.292, 20.565], [0.373, 6.434, 20.601], [-5.535, 9.219, 20.59], [-6.059, 6.592, 21.181], [-0.136, 3.807, 21.199], [-1.637, 7.836, 21.508], [-7.499, 10.622, 21.472], [-9.284, 8.797, 22.873], [-3.441, 6.046, 22.78], [0.262, 1.715, 22.775], [-5.656, 4.496, 22.77], [-2.722, 3.096, 22.771], [-8.598, 5.875, 22.838], [-0.816, 5.829, 22.785], [-6.638, 8.655, 22.805], [1.934, 5.716, 22.814], [-3.921, 8.509, 22.929]]}, "structure_relaxed_in_r2scan": {"lattice_angstrom": [[3.921, 5.545, 0.0], [-11.762, 5.545, 0.0], [5.678, -1.525, 41.155]], "species": ["Zn", "Zn", "Zn", "Zn", "Zn", "Zn", "Zn", "Zn", "Zn", "Zn", "Zn", "Zn", "Zn", "Zn", "Zn", "Zn", "Zn", "Zn", "Zn", "Y", "Zn", "Zn", "Y", "Zn", "Zn", "Zn", "Si", "Si", "Si", "Ge", "Ge", "Si", "Ge", "Ge", "Ge", "Ge", "Ge", "Si", "Si", "Si", "Ge", "Si", "Si", "Si", "Si", "Si", "Ge", "Ge", "Ge", "Ge", "Si", "Si", "Si", "Si", "Ge", "Ge", "Ge", "Ge", "Si", "Si", "Si", "Si", "Ge", "Ge", "Ge", "Ge", "Si", "Si", "Si", "Si", "Ge", "Ge", "Ge", "Ge", "Si", "Si", "Si", "Si", "Ge", "Ge", "Ge", "Ge", "Si", "Si", "Si", "Si", "Ge", "Ge", "Ge", "Ge", "Si", "Si", "Si", "Si", "Ge", "Ge", "Ge", "Ge", "Si", "Si", "Si", "Si", "Ge", "Ge", "Ge", "Ge", "Ge", "Si", "Ge", "Ge", "Si", "Ge", "Si", "Si", "Si", "Ge", "Ge", "Si", "Ge", "Ge", "Si", "Si", "Si", "Ge", "Si", "Ge", "Ge", "Si", "Si", "Ge", "Zn", "Zn", "Zn", "Zn", "Y", "Zn", "Y", "Zn", "Zn", "Zn", "Zn", "Zn", "Zn", "Zn", "Zn", "Zn", "Zn", "Zn", "Zn", "Zn", "Zn", "Zn", "Zn", "Zn", "Zn", "Zn", "Zn", "Zn", "Zn", "Zn", "Y", "Y", "Zn", "Zn", "Zn", "Zn", "Zn", "Zn", "Zn", "Zn", "Zn", "Zn", "Zn", "Zn", "Zn", "Zn", "Zn", "Zn", "Zn", "Zn", "Zn", "Zn", "Zn", "Zn", "Zn", "Zn", "Y", "Y", "Zn", "Zn", "Zn", "Zn"], "cartesian_positions_angstrom": [[0.365, 2.704, -17.112], [-5.602, 5.388, -17.125], [-1.203, 6.709, -16.882], [-7.054, 9.488, -16.858], [-5.222, 7.827, -16.245], [-0.861, 0.497, -16.063], [0.688, 5.113, -16.04], [-10.034, 6.368, -16.094], [-7.565, 6.639, -16.046], [-1.665, 4.042, -15.88], [-6.737, 3.225, -16.057], [-4.168, 3.542, -15.942], [-3.442, 6.068, -15.877], [-9.152, 8.806, -15.599], [-8.745, 4.447, -15.055], [-2.778, 1.911, -14.538], [-6.776, 8.125, -14.167], [-1.465, 7.594, -14.117], [-7.148, 10.634, -14.11], [0.135, 2.508, -13.995], [-0.354, 5.455, -13.734], [-2.827, 5.233, -13.662], [-5.864, 5.257, -13.813], [-4.019, 7.744, -13.773], [2.162, 5.14, -13.756], [-8.868, 6.528, -13.488], [-2.01, 2.596, -11.912], [-5.789, 8.275, -11.857], [-2.062, 8.427, -11.863], [-7.941, 4.437, -11.8], [-7.805, 9.732, -11.791], [-9.665, 8.186, -11.768], [-3.874, 4.132, -11.739], [0.027, 4.077, -11.671], [-1.944, 1.346, -9.852], [-1.972, 6.968, -9.888], [-5.851, 6.936, -9.828], [-7.8, 11.097, -9.798], [-0.003, 5.543, -9.794], [-3.9, 5.536, -9.802], [-9.781, 6.953, -9.728], [-7.838, 5.586, -9.716], [-1.964, 2.749, -7.875], [-5.863, 8.318, -7.858], [-1.943, 8.316, -7.875], [-9.808, 8.354, -7.814], [-7.824, 9.707, -7.845], [-0.028, 4.167, -7.829], [-3.903, 4.161, -7.842], [-7.821, 4.153, -7.816], [-7.836, 5.547, -5.873], [-3.917, 5.541, -5.881], [0.006, 0.0, -5.884], [-0.007, 5.548, -5.874], [-5.873, 6.936, -5.89], [-1.958, 6.938, -5.895], [-9.799, 6.941, -5.878], [-1.958, 1.385, -5.893], [-5.881, 8.317, -3.921], [-5.881, 2.772, -3.921], [1.96, 2.772, -3.921], [-1.96, 2.772, -3.921], [-7.841, 4.158, -3.921], [-3.921, 4.158, -3.921], [-7.841, 9.703, -3.921], [0.0, 4.158, -3.921], [-7.841, 5.545, -1.96], [-3.921, 5.545, -1.96], [0.0, 0.0, -1.96], [0.0, 5.545, -1.96], [-5.881, 6.931, -1.96], [-1.96, 6.931, -1.96], [-9.802, 6.931, -1.96], [-1.96, 1.386, -1.96], [-5.881, 8.317, 0.0], [-5.881, 2.772, 0.0], [1.96, 2.772, 0.0], [-1.96, 2.772, 0.0], [-7.841, 4.158, 0.0], [-3.921, 4.158, 0.0], [-7.841, 9.703, 0.0], [0.0, 4.158, 0.0], [-7.841, 5.545, 1.96], [-3.921, 5.545, 1.96], [0.0, 0.0, 1.96], [0.0, 5.545, 1.96], [-5.881, 6.931, 1.96], [-1.96, 6.931, 1.96], [-9.802, 6.931, 1.96], [-1.96, 1.386, 1.96], [-5.881, 8.317, 3.921], [-5.881, 2.772, 3.921], [1.96, 2.772, 3.921], [-1.96, 2.772, 3.921], [-7.841, 4.158, 3.921], [-3.921, 4.158, 3.921], [-7.841, 9.703, 3.921], [0.0, 4.158, 3.921], [-7.849, 5.536, 5.891], [-3.928, 5.543, 5.881], [-0.007, 0.003, 5.89], [-0.001, 5.533, 5.879], [-5.89, 6.929, 5.872], [-1.964, 6.926, 5.87], [-9.797, 6.928, 5.879], [-1.969, 1.391, 5.892], [0.013, 4.118, 7.815], [-5.912, 8.312, 7.827], [-7.866, 4.148, 7.862], [-3.938, 4.16, 7.843], [-1.978, 8.322, 7.811], [-7.845, 9.731, 7.87], [-9.773, 8.302, 7.842], [-1.976, 2.772, 7.86], [-0.013, 5.53, 9.722], [-1.961, 6.895, 9.709], [-5.916, 6.94, 9.784], [-3.953, 5.554, 9.798], [-1.999, 1.403, 9.835], [-9.798, 6.919, 9.817], [-7.828, 5.486, 9.871], [3.894, 5.583, 9.848], [-5.962, 8.329, 11.736], [-0.123, 4.295, 11.755], [-9.826, 8.365, 11.735], [-7.748, 3.996, 11.816], [-4.002, 4.193, 11.793], [-1.986, 2.757, 11.86], [-1.835, 8.016, 11.811], [-7.8, 9.897, 11.911], [-6.891, 6.921, 13.4], [-0.922, 6.125, 13.423], [-0.115, 1.82, 13.696], [-5.679, 4.689, 13.847], [-3.905, 7.312, 13.839], [-9.334, 7.103, 13.766], [1.853, 4.531, 13.968], [-8.332, 4.892, 14.125], [-2.584, 1.927, 14.121], [-2.949, 4.423, 14.169], [-6.973, 10.693, 14.691], [-4.94, 2.56, 15.118], [-0.605, 3.74, 15.555], [-6.331, 6.523, 15.802], [-8.079, 8.512, 15.814], [-5.591, 9.013, 15.976], [0.29, 6.191, 16.083], [1.327, 1.95, 16.02], [-6.94, 3.814, 16.085], [-2.179, 5.919, 16.041], [-1.044, 0.983, 16.056], [-4.524, 4.755, 16.259], [-2.696, 3.07, 16.855], [-8.553, 5.864, 16.854], [-4.162, 7.17, 17.124], [1.647, 4.314, 17.105], [-0.149, 2.508, 18.173], [-6.024, 5.303, 18.317], [1.566, 6.498, 18.349], [-4.344, 9.303, 18.358], [-1.354, 7.915, 18.37], [-7.259, 10.671, 18.279], [-3.235, 5.201, 18.352], [-9.136, 7.94, 18.276], [-0.627, 4.968, 18.35], [-6.532, 7.777, 18.309], [-2.47, 3.168, 19.636], [-8.356, 5.952, 19.653], [-3.914, 7.228, 19.961], [1.99, 4.438, 19.953], [-4.449, 4.603, 20.544], [-10.314, 7.366, 20.493], [-6.964, 4.125, 20.605], [-1.03, 1.362, 20.538], [-2.03, 5.514, 20.569], [-7.923, 8.293, 20.576], [0.382, 6.43, 20.62], [-5.522, 9.216, 20.639], [-6.073, 6.59, 21.178], [-0.157, 3.805, 21.199], [-1.614, 7.857, 21.519], [-7.473, 10.635, 21.485], [-9.304, 8.798, 22.844], [-3.442, 6.062, 22.781], [0.268, 1.734, 22.788], [-5.636, 4.534, 22.799], [-2.716, 3.114, 22.792], [-8.579, 5.906, 22.876], [-0.833, 5.832, 22.802], [-6.679, 8.648, 22.851], [1.95, 5.732, 22.838], [-3.921, 8.526, 22.979]]}}], "notes_on_the_results": {"notes": ["the search could add or remove atoms at the chemical potentials given, as if from a reservoir, and the interface energy includes what that gained; had the two crystals been their only source, with pure elements left over, the same cells would give 1.03 J/m², or less if those elements reacted in turn"]}, "run_times": ["structure search with the learned potential PET-MAD (192 atoms): 819 s on 16 vCPUs (AMD EPYC).", "r²SCAN relaxation in our DFT code (192 atoms): 204 s on 16 vCPUs (AMD EPYC).", "r²SCAN single point in our DFT code (192 atoms): 337 s on 60 vCPUs (Intel Xeon)."]}